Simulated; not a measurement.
{"formula": "CrRuO4", "space_group": "Cmmm", "property": "Bader charges", "method": {"name": "r²SCAN+U (U = 1 eV on Cr), with Bader's analysis of the density", "program": "our DFT code", "known_error": "In our tests on over 100 crystals, our DFT code's and VASP's mean charges of an element differed by 0.01 e in the median, and by about 0.3 e at most, in perchlorates, where our DFT code's match a calculation with all the electrons."}, "notes": ["Sites are numbered by element in the order of the structure's list, and are given only where an element's atoms differ by 0.05 e or more.", "A Bader charge is not an oxidation state: in a salt it's usually smaller, and in an alloy it also counts how the atoms share the space.", "Our own script averages the atoms' charges, and gives any maximum of the density on a bond between two like atoms of a non-metal or metalloid to those atoms.", "Electrons between the atoms, as in an electride, count as an atom's unless the density has a maximum there.", "The remaining notes are on the crystal's structure and ground state.", "r²SCAN+U can choose the wrong magnetic order, or give one to a crystal that really has none."], "caution": "The crystal's structure or ground state is in some doubt; see the notes after the results.", "values": {"mean_charges_e": {"Cr": 2.0, "Ru": 2.05, "O": -1.01}, "charges_of_unlike_sites_e": {"O1": -1.04, "O2": -0.98}, "mean_basin_volumes_Å3": {"Cr": 7.2, "Ru": 10.1, "O": 10.9}}, "structure": {"cell": {"a": 6.368, "b": 6.486, "c": 2.945}, "sites": [["Cr", "2a", 0, 0, 0], ["Ru", "2c", 0.5, 0, 0.5], ["O", "4h", 0.1955, 0, 0.5], ["O", "4i", 0, 0.2987, 0]], "relaxed_in": "r²SCAN+U (U = 1 eV on Cr)", "starting_structure": "a calculated one from the Open Quantum Materials Database"}, "ground_state": {"method": "r²SCAN+U", "program": "our DFT code", "energy_above_hull_meV_per_atom": 7, "magnetic_order": "ferrimagnetic"}, "notes_on_the_results": {"notes": ["The remaining notes are on the crystal's structure and ground state.", "The crystal comes out as a metal with its U, which suits insulators: a U favours moments, and an order of charges or orbitals that would open a gap can be missed.", "The ground state leaves out spin–orbit coupling, which is strong on Ru, and can change or remove the moments, and with them the order and any gap."]}, "run_times": {"this_property": ["Our DFT code, r²SCAN+U single point with Bader charges (6 atoms, 1,440 k-points, spin-polarised): 57 s on 4 vCPUs (AMD EPYC)."]}}